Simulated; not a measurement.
{"formula": "BaSrCoWO6", "space_group": "R3m", "property": "band gap", "method": {"name": "HSE06, without phonons or spin–orbit coupling, but for the values that name the coupling", "program": "dft", "known_error": "In our tests on 44 magnetic insulators of 3d metals, HSE06 missed the measured gap, mostly an edge of absorption, by 0.7 eV on average, and was usually too wide."}, "notes": ["Whether the gap is direct is judged in the zone of the magnetic cell, which is twice as large as the crystal's primitive cell and folds its bands.", "Excitations within a partly filled d shell can absorb light far below this gap.", "That is with the moments along c, and is only an estimate, since a magnet's band edges may be other states in the two methods.", "The remaining notes are on the crystal's structure and ground state.", "r²SCAN+U can choose the wrong magnetic order, or give one to a crystal that really has none.", "With a U, an order of the d orbitals can distort a crystal far more than it really does."], "structure": {"cell": {"a": 5.68, "c": 13.939}, "sites": [["Ba", "3a", 0, 0, 0], ["Sr", "3a", 0, 0, 0.4983], ["Co", "3a", 0, 0, 0.7494], ["W", "3a", 0, 0, 0.2495], ["O", "9b", 0.1591, 0.8409, 0.3295], ["O", "9b", 0.1741, 0.8259, 0.8365]], "relaxed_in": "r²SCAN+U (U = 2.3 eV on Co and 3 eV on W)", "starting_structure": "a calculated one from the Materials Project"}, "values": {"band_gap_eV": 3.18, "gap_type": "indirect", "least_direct_gap_eV": 3.46, "band_gap_with_spin_orbit_eV": 3.17, "sizes_of_the_largest_moments_within_atomic_spheres_μB": {"Co": 2.65}}, "ground_state": {"method": "r²SCAN+U", "program": "dft", "energy_above_hull_meV_per_atom": 12, "band_gap_eV": 2.54, "band_gap_with_spin_orbit_eV": 2.53, "magnetic_order": "antiferromagnetic"}, "notes_on_the_results": {"notes": ["The gap with spin–orbit coupling is HSE06's, less the 0.01 eV that the coupling takes from the gap in r²SCAN+U on this structure.", "The remaining notes are on the crystal's structure and ground state.", "The crystal's structure is within 0.1 Å of space group F-43m.", "The crystal's relaxation began in space group F-43m with 10 atoms in the primitive cell, and didn't keep that symmetry."]}, "run_times": {"this_property": ["HSE06 single point with band energies (20 atoms, 30 k-points, bands at 4 k-points, spin-polarised): 85 s on 16 vCPUs (AMD EPYC)."]}}